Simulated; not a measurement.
{"formula": "Ba3Pb2Cl10", "space_group": "R-3m", "property": "band gap", "method": {"name": "HSE06, without phonons or spin–orbit coupling, but for the values that name the coupling", "program": "dft", "known_error": "In our tests on ten halides of Tl or Pb, HSE06 without spin–orbit coupling missed the measured gap by 0.3 eV on average, either way."}, "notes": ["HSE06's band edges were sought on its k-mesh, at points where the ground state's bands lie at or near their edges, and where its own levels pointed to a narrower gap. So a place that symmetry doesn't fix is usually taken from those bands, and is only rough.", "The change that spin–orbit coupling makes to the gap is from HSE06 made self-consistent with it.", "In our tests on five halides of Tl or Pb, HSE06's gap with the coupling was 0.4 to 1.0 eV narrower than the measured one.", "Coordinates of k are in the reciprocal axes of the conventional cell."], "structure": {"cell": {"a": 5.076, "c": 61.628}, "sites": [["Ba", "3a", 0, 0, 0], ["Ba", "6c", 0, 0, 0.4028], ["Pb", "6c", 0, 0, 0.1978], ["Cl", "6c", 0, 0, 0.0516], ["Cl", "6c", 0, 0, 0.1502], ["Cl", "6c", 0, 0, 0.2462], ["Cl", "6c", 0, 0, 0.3512], ["Cl", "6c", 0, 0, 0.4542]], "relaxed_in": "r²SCAN+rVV10", "starting_structure": "a calculated one, made by putting other elements into a structure from the Materials Project or the Crystallography Open Database and relaxing it with the learned potential PET-OMat"}, "values": {"band_gap_eV": 4.95, "gap_type": "indirect", "valence_top_at": "zone-boundary point k = (0.5, 0, 0.5)", "conduction_bottom_at": "near k = (0.25, 0, 1.5)", "least_direct_gap_eV": 5.07, "least_direct_gap_at": "near k = (0, 0.37, 0.52)", "band_gap_with_spin_orbit_eV": 3.99, "least_direct_gap_with_spin_orbit_eV": 4.15}, "ground_state": {"method": "r²SCAN+rVV10", "program": "dft", "energy_above_hull_meV_per_atom": 27, "band_gap_eV": 4.32, "band_gap_with_spin_orbit_eV": 3.37, "magnetic_order": "none"}, "run_times": {"this_property": ["HSE06 single point with band energies (15 atoms, 16 k-points, bands at 4 k-points): 18 s on 16 vCPUs (AMD EPYC).", "HSE06+SOC single point with band energies (15 atoms, 16 k-points, bands at 4 k-points): 2.3 min on 32 vCPUs (AMD EPYC).", "Together these used 79 vCPU-minutes."]}}